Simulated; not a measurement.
{"material": "amorphous SiO₂/largely crystalline HfO₂ with an oxide layer of 75% Mo and 25% Tc", "family": "dipole layers between amorphous silica and largely crystalline hafnia", "design": {"dopant": "Tc", "codopant": "Mo", "share": 75}, "added_cations_1e14_per_cm2": {"Mo": 5.44, "Tc": 1.81}, "method": "Learned potentials made this structure. NEP89 quenched the two films, and PET-MAD relaxed them, and then, with every mass set to 25 u, melted the middle of the stack at 5000 K, held it at 3200 K for 4.5 ps, cooled it to 1400 K in 9 ps and then to 100 K, and relaxed it. r²SCAN at 500 eV (PAW, Γ point, dipole correction) then relaxed it for up to 12 steps, towards 0.12 eV/Å. Atoms tagged 0 stayed where the potentials put them, and those tagged 2 moved as one body. The undoped stacks' and crystalline oxides' values were calculated beforehand in the DFT code, with the same PAW files. A threshold shift is the vacuum step of a blank, which is the same stack with a layer of HfO₂, less this stack's. In trials with Tc alone, no chain of bonds joined the silica to the hafnia in 8 of 11 cells. The shift of such a cell is that of two separate faces with the oxide between them, and not of a bonded gate stack.", "check_against_measurements": "This method missed its check: for six elements, differences between mean shifts were 0.32 V off, where 0.25 was allowed and predicting no change gives 0.44. That supports a large change's direction, and not its size. The other quantities are unchecked. No measured shift was compared for Mo. No measured shift was compared for Tc.", "limits": "There is no silicon channel, gate metal or fixed charge, and the layer was put at the interface by hand. The potentials have no explicit long-range electrostatics. PET-MAD's energies favour large dipoles more than r²SCAN's do, so it probably exaggerates differences between layers. The slab's free faces can set its gap. The melt's height is fixed by an assumed volume for each oxide, which the added thickness mostly repeats.", "note": "This is one small glass. Its step scatters from glass to glass by 0.6 to 1.2 V, depending on the layer, so only the mean of many is a prediction. A state's shares are as the DFT code divides it among the atoms, and another division would give other shares.", "zero_of_the_shifts": "The blank only adds HfO₂ to HfO₂, which should shift nothing, yet its vacuum step lies 0.26 ± 0.05 V from that of the stack with no layer, for an unknown cause. So the zero of these shifts is unsure by about that much, and those from the blank were mostly more negative than the measured ones.", "left_out_of_the_mean_because": "the gap was under 0.2 eV", "r2SCAN": {"vacuum_step_hafnia_less_silica_eV": -2.703, "slab_gap_eV": 0.027, "highest_filled_state_shares": {"O": 0.95, "Si": 0.05, "Hf": 0.0, "Mo": 0.0, "Tc": 0.0}, "lowest_empty_state_shares": {"O": 0.46, "Si": 0.0, "Hf": 0.01, "Mo": 0.22, "Tc": 0.31}, "threshold_shift_V": 1.307, "largest_force_left_eV_per_angstrom": 0.091, "dopants": {"Mo": {"effective_coordination_number": 4.25, "oxygen_bond_angstrom": 1.812, "share_of_its_oxygens_on_Si": 0.12, "share_of_its_oxygens_on_Hf": 0.44}, "Tc": {"effective_coordination_number": 3.91, "oxygen_bond_angstrom": 1.724, "share_of_its_oxygens_on_Si": 0.0, "share_of_its_oxygens_on_Hf": 0.25}}, "Si_O_Si_bridges": 46, "oxygens_on_one_Si": 4, "O_O_bonds": 0}, "structure_from_the_learned_potentials": {"cell_angstrom": [10.5, 10.5, 31.0], "elements": "O O Si O Si O O O O O Si Si O O O O O O O Si O O Si O O O O O Si O O O O Si O Si O Si O O Si O O O Si O O O Si O Si Si Si Si Si O O O O O O O O O Si Si Si Si O Si O Si O O O Hf O O O O O O O Hf Hf O O O O O Hf Hf O O O O O O Hf Hf O O Hf O Hf O O Hf Hf O Hf Hf O O Hf O Hf O O Hf O O O O O O Hf O Hf O O Hf O O O Hf O Hf Hf O O Hf Hf O Mo O O O Mo O O O O O O O O Tc O O O O O Mo O Mo Mo Mo O O O O O O O O Tc", "tags": "111011001000011111000100110010101011101010011011010000000011000001111111212212121112222111212211112111111221122112221222212122221122111211222112111111111111111111111111111111111", "positions_angstrom": [[2.012, 3.507, 11.905], [10.194, 4.65, 9.374], [1.274, 0.674, 9.171], [2.556, 7.418, 8.587], [0.025, 1.043, 13.629], [10.007, 9.993, 13.853], [2.048, 0.667, 7.76], [3.734, 3.728, 5.826], [1.157, 9.644, 9.692], [0.396, 8.59, 7.542], [4.088, 7.032, 8.236], [5.14, 9.681, 6.707], [4.251, 5.845, 7.149], [1.331, 1.12, 12.695], [3.844, 9.73, 10.015], [6.542, 1.928, 12.921], [0.167, 7.279, 9.703], [0.718, 5.656, 11.589], [7.866, 5.01, 7.437], [4.957, 4.532, 6.511], [5.914, 10.472, 7.909], [8.269, 10.44, 9.115], [1.022, 4.642, 8.4], [4.654, 8.32, 7.446], [0.763, 0.784, 18.415], [6.382, 8.818, 10.004], [7.579, 8.41, 7.738], [7.849, 2.363, 8.177], [7.981, 2.381, 12.284], [9.134, 9.117, 5.665], [9.234, 1.896, 13.205], [1.551, 3.405, 7.488], [7.085, 4.271, 9.802], [1.189, 8.236, 8.89], [5.699, 10.306, 11.912], [10.132, 5.95, 10.413], [4.723, 7.93, 11.817], [7.139, 3.821, 8.256], [3.439, 5.666, 11.675], [9.204, 5.132, 5.294], [2.108, 4.93, 11.167], [6.347, 9.361, 5.632], [3.873, 10.435, 6.034], [2.198, 4.852, 9.52], [5.055, 9.234, 10.873], [7.524, 7.031, 5.551], [6.086, 5.709, 11.733], [10.317, 1.44, 9.046], [2.306, 0.413, 6.176], [2.121, 1.558, 10.211], [7.704, 5.474, 5.889], [7.001, 9.549, 8.732], [0.225, 5.644, 5.682], [2.143, 3.384, 5.946], [7.676, 8.526, 6.112], [5.615, 3.677, 7.727], [6.231, 4.824, 5.482], [2.024, 1.841, 5.443], [4.828, 6.525, 9.569], [8.296, 1.878, 10.786], [0.423, 7.21, 5.226], [0.58, 5.734, 7.276], [1.295, 9.807, 5.51], [1.266, 4.502, 5.117], [0.193, 8.676, 5.95], [4.76, 6.454, 11.194], [7.432, 5.041, 11.17], [8.709, 1.464, 9.27], [7.966, 3.991, 12.282], [5.189, 1.044, 12.75], [3.936, 1.834, 12.122], [2.37, 1.956, 11.733], [9.203, 6.86, 24.048], [6.202, 9.05, 17.926], [7.454, 9.613, 25.822], [5.706, 8.324, 25.442], [4.019, 0.183, 22.195], [2.208, 4.34, 23.858], [1.349, 3.101, 17.308], [3.958, 1.93, 25.881], [0.323, 8.217, 21.809], [4.091, 0.764, 18.517], [7.075, 1.26, 18.362], [9.21, 3.082, 25.446], [0.455, 0.496, 24.348], [5.712, 4.332, 23.862], [0.459, 1.93, 25.875], [5.519, 0.47, 16.361], [0.359, 0.249, 22.214], [7.506, 5.558, 22.282], [9.204, 8.325, 25.441], [9.181, 9.411, 21.759], [3.951, 9.614, 25.816], [7.455, 7.173, 25.869], [2.229, 2.524, 20.067], [8.832, 7.93, 20.213], [3.43, 4.843, 19.718], [7.442, 0.254, 22.204], [7.455, 5.741, 24.342], [2.089, 9.417, 18.442], [9.26, 2.657, 20.197], [3.583, 8.377, 19.051], [5.752, 9.347, 21.78], [0.566, 2.97, 21.919], [2.255, 8.94, 21.839], [3.953, 7.175, 25.868], [3.955, 4.37, 25.814], [2.232, 4.236, 21.585], [7.506, 1.554, 20.552], [0.451, 9.616, 25.813], [3.954, 5.744, 24.342], [0.228, 6.831, 20.259], [5.8, 0.086, 20.215], [7.46, 1.928, 25.883], [3.956, 0.496, 24.354], [0.457, 4.371, 25.81], [4.182, 6.805, 20.195], [5.709, 9.583, 23.864], [2.206, 6.863, 24.044], [5.71, 3.079, 25.449], [2.208, 1.611, 24.06], [7.479, 3.057, 21.955], [5.705, 6.857, 24.052], [6.737, 3.973, 17.76], [2.203, 9.586, 23.858], [9.208, 4.336, 23.859], [2.208, 3.082, 25.444], [5.709, 1.607, 24.067], [3.943, 1.454, 20.606], [0.916, 4.895, 19.531], [9.206, 1.611, 24.062], [7.457, 0.494, 24.355], [3.836, 2.959, 22.006], [5.636, 2.582, 20.302], [4.018, 5.471, 22.14], [2.204, 8.327, 25.438], [4.132, 8.144, 21.849], [5.609, 4.057, 21.746], [0.455, 5.746, 24.336], [7.46, 4.369, 25.817], [9.2, 9.586, 23.862], [9.317, 4.071, 21.715], [0.425, 1.423, 20.542], [0.456, 7.175, 25.864], [9.344, 9.107, 15.387], [4.496, 0.425, 14.131], [0.526, 1.579, 15.116], [0.723, 8.096, 18.785], [6.164, 7.291, 16.902], [2.144, 10.321, 20.339], [9.637, 10.413, 16.584], [2.666, 9.87, 16.468], [5.803, 5.716, 15.746], [7.683, 6.815, 17.458], [7.473, 8.102, 22.234], [0.413, 5.474, 22.116], [7.667, 8.588, 15.456], [5.569, 4.12, 16.572], [3.992, 3.818, 17.292], [5.836, 2.941, 15.427], [9.219, 2.51, 17.218], [10.336, 7.792, 15.725], [2.721, 8.754, 13.95], [0.132, 1.682, 16.932], [2.186, 5.78, 17.324], [7.476, 6.762, 20.855], [3.733, 9.511, 15.035], [2.211, 4.434, 18.314], [8.912, 5.554, 20.267], [6.054, 5.517, 20.322], [5.071, 6.61, 18.066], [9.153, 0.202, 20.258], [2.206, 7.013, 20.818], [8.623, 6.119, 10.937], [6.09, 7.888, 20.248], [4.938, 8.304, 15.591], [5.727, 0.241, 18.008]]}, "structure_after_r2SCAN": {"cell_angstrom": [10.5, 10.5, 31.0], "elements": "O O Si O Si O O O O O Si Si O O O O O O O Si O O Si O O O O O Si O O O O Si O Si O Si O O Si O O O Si O O O Si O Si Si Si Si Si O O O O O O O O O Si Si Si Si O Si O Si O O O Hf O O O O O O O Hf Hf O O O O O Hf Hf O O O O O O Hf Hf O O Hf O Hf O O Hf Hf O Hf Hf O O Hf O Hf O O Hf O O O O O O Hf O Hf O O Hf O O O Hf O Hf Hf O O Hf Hf O Mo O O O Mo O O O O O O O O Tc O O O O O Mo O Mo Mo Mo O O O O O O O O Tc", "tags": "111011001000011111000100110010101011101010011011010000000011000001111111212212121112222111212211112111111221122112221222212122221122111211222112111111111111111111111111111111111", "positions_angstrom": [[2.16, 3.527, 11.896], [10.2, 4.639, 9.382], [1.295, 0.673, 9.172], [2.556, 7.418, 8.587], [0.301, 1.328, 13.737], [10.343, 10.304, 14.184], [2.048, 0.667, 7.76], [3.734, 3.728, 5.826], [1.203, 9.642, 9.701], [0.396, 8.59, 7.542], [4.088, 7.032, 8.236], [5.14, 9.681, 6.707], [4.251, 5.845, 7.149], [1.585, 1.199, 12.791], [3.904, 9.863, 10.242], [6.758, 1.981, 12.876], [0.192, 7.279, 9.724], [0.716, 5.617, 11.592], [7.866, 5.01, 7.437], [4.957, 4.532, 6.511], [5.914, 10.472, 7.909], [8.259, 10.457, 9.126], [1.022, 4.642, 8.4], [4.654, 8.32, 7.446], [1.383, 1.492, 18.518], [6.406, 8.894, 10.06], [7.579, 8.41, 7.738], [7.849, 2.363, 8.177], [8.191, 2.463, 12.26], [9.134, 9.117, 5.665], [9.471, 2.047, 13.201], [1.551, 3.405, 7.488], [7.098, 4.257, 9.81], [1.189, 8.236, 8.89], [5.767, 10.237, 12.173], [10.142, 5.947, 10.406], [4.794, 7.918, 11.858], [7.139, 3.821, 8.256], [3.436, 5.735, 11.663], [9.204, 5.132, 5.294], [2.135, 4.95, 11.156], [6.347, 9.361, 5.632], [3.873, 10.435, 6.034], [2.203, 4.864, 9.516], [5.132, 9.269, 11.012], [7.524, 7.031, 5.551], [6.1, 5.683, 11.73], [10.345, 1.424, 8.999], [2.306, 0.413, 6.176], [2.127, 1.567, 10.224], [7.704, 5.474, 5.889], [7.001, 9.549, 8.732], [0.225, 5.644, 5.682], [2.143, 3.384, 5.946], [7.676, 8.526, 6.112], [5.615, 3.677, 7.727], [6.231, 4.824, 5.482], [2.024, 1.841, 5.443], [4.856, 6.564, 9.571], [8.456, 1.913, 10.782], [0.423, 7.21, 5.226], [0.58, 5.734, 7.276], [1.295, 9.807, 5.51], [1.266, 4.502, 5.117], [0.193, 8.676, 5.95], [4.789, 6.465, 11.189], [7.463, 5.066, 11.145], [8.745, 1.469, 9.242], [8.106, 4.067, 12.251], [5.378, 1.152, 12.766], [4.126, 1.863, 12.041], [2.541, 1.983, 11.7], [9.849, 7.576, 24.146], [6.708, 9.81, 18.119], [8.1, 10.328, 25.92], [6.352, 9.04, 25.54], [4.635, 0.889, 22.296], [2.854, 5.056, 23.957], [2.041, 3.723, 17.287], [4.604, 2.646, 25.979], [1.016, 8.963, 21.913], [4.703, 1.526, 18.583], [7.783, 1.925, 18.521], [9.856, 3.797, 25.544], [1.101, 1.212, 24.446], [6.358, 5.048, 23.96], [1.105, 2.646, 25.973], [6.258, 1.302, 16.444], [0.976, 1.0, 22.331], [8.121, 6.296, 22.356], [9.85, 9.04, 25.539], [9.841, 10.131, 21.861], [4.597, 10.33, 25.914], [8.101, 7.888, 25.967], [2.867, 3.294, 20.105], [9.512, 8.658, 20.348], [4.069, 5.544, 19.764], [8.083, 0.958, 22.3], [8.101, 6.457, 24.44], [2.682, 10.167, 18.615], [9.896, 3.382, 20.314], [4.144, 9.194, 19.41], [6.374, 10.065, 21.881], [1.236, 3.706, 22.002], [2.942, 9.67, 21.935], [4.599, 7.89, 25.966], [4.602, 5.085, 25.912], [2.885, 4.984, 21.683], [8.141, 2.269, 20.658], [1.097, 10.331, 25.911], [4.6, 6.459, 24.44], [0.866, 7.525, 20.406], [6.384, 0.855, 20.349], [8.106, 2.644, 25.981], [4.602, 1.212, 24.452], [1.103, 5.087, 25.908], [4.811, 7.5, 20.348], [6.355, 10.298, 23.962], [2.852, 7.578, 24.142], [6.356, 3.794, 25.547], [2.854, 2.326, 24.158], [8.116, 3.771, 22.064], [6.351, 7.572, 24.15], [7.448, 4.531, 17.909], [2.849, 10.302, 23.956], [9.854, 5.051, 23.957], [2.854, 3.798, 25.542], [6.355, 2.323, 24.165], [4.574, 2.181, 20.696], [1.517, 5.603, 19.53], [9.852, 2.327, 24.16], [8.103, 1.209, 24.453], [4.461, 3.678, 22.089], [6.271, 3.326, 20.397], [4.676, 6.174, 22.237], [2.85, 9.042, 25.536], [4.77, 8.832, 22.048], [6.269, 4.781, 21.832], [1.101, 6.461, 24.435], [8.106, 5.084, 25.915], [9.846, 10.302, 23.96], [9.951, 4.785, 21.817], [1.069, 2.158, 20.648], [1.102, 7.891, 25.962], [9.924, 9.548, 15.82], [4.79, 0.852, 14.3], [0.833, 2.073, 15.137], [1.388, 8.798, 18.957], [6.833, 7.994, 17.277], [2.752, 11.14, 20.49], [10.31, 10.93, 16.86], [3.109, 10.43, 16.619], [6.748, 6.468, 16.042], [8.098, 7.523, 18.334], [8.116, 8.817, 22.31], [1.047, 6.187, 22.223], [8.241, 8.964, 16.023], [6.367, 4.809, 16.665], [4.758, 4.541, 17.273], [6.682, 3.749, 15.418], [9.895, 3.159, 17.32], [10.985, 8.284, 16.131], [3.241, 8.945, 14.236], [0.8, 2.348, 16.984], [2.868, 6.391, 17.371], [8.113, 7.492, 20.91], [4.175, 9.902, 15.236], [2.84, 5.09, 18.413], [9.576, 6.256, 20.397], [6.675, 6.23, 20.41], [5.478, 7.409, 18.21], [9.804, 0.924, 20.364], [2.846, 7.583, 20.974], [8.624, 6.169, 10.89], [6.688, 8.625, 20.386], [5.497, 8.922, 15.884], [6.358, 1.027, 18.095]]}, "run_times": ["melt and quench of 2 cells with the learned potential PET-MAD, 64 runs (177 atoms): 2,484 to 8,202 s each on 4 vCPUs (AMD EPYC, Intel Xeon).", "r²SCAN relaxation, 128 runs (177 atoms): 149 to 1,150 s each on 16 vCPUs (AMD EPYC, Intel Xeon).", "HSE06 single point, 4 runs (177 atoms): 838 to 1,922 s each on 16 vCPUs (AMD EPYC, Intel Xeon)."]}